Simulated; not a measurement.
{"formula": "Sr3AlP3", "space_group": "Cmce", "property": "point defect", "of": {"defect": "Li on Sr's site", "site": ["Sr", "8f", 0, 0.1688, 0.1529]}, "method": {"name": "DD-RSH-CAM supercell at one k-point, with the atoms held where r²SCAN+rVV10 left them after a search in PBEsol, and corrected for its size", "program": "VASP 6.6.1, with our DFT code for the band gap and the permittivities, and pydefect 0.10.1 for the correction", "known_error": "Four deep acceptors' levels were 0.4 to 1.2 eV deeper than measured."}, "notes": ["Charges from +3 to −1 were calculated, in a supercell of 56 atoms whose images lie 9.9 Å apart. There, at one mean-value k-point, away from Γ, VASP relaxed 16 defect structures with PBEsol, and then, with r²SCAN+rVV10, the best at each charge that the defect held. A relaxation stops, often at its first step in the second functional, once it is predicted to gain under 4 meV more in the first or 8 meV in the second, and that gain is counted. One that runs out of steps may have up to 50 meV left. The size correction (after Kumagai and Oba) uses a static permittivity of 14.5 to 16.3 by axis. Of two sites it is on the one that is lowest at a charge of −1, by 0.12 eV in PBEsol. Its other charges were started only there, and on another site its levels may differ.", "VASP then ran DD-RSH-CAM on four of the defect's structures and on the perfect cell, with the atoms held. Those are the states that were stable in r²SCAN or might become so, and the hybrid hasn't tested any other charge. The valence-band top is the perfect cell's highest level, moved by r²SCAN's step from its k-point to the true top, and the gap of 2.0 eV is DD-RSH-CAM's by our DFT code. DD-RSH-CAM's share of exact exchange falls from 100% at short range to 14% at long range, which is the inverse of the crystal's electronic permittivity, and is half way between at 0.4 Å.", "Only the nearest neighbours are listed, so longer bonds may be left out.", "The remaining notes are on the crystal's structure and ground state.", "The gap in r²SCAN+rVV10 is typically 20 to 30% too narrow, by our tests."], "caution": "The crystal's structure or ground state is in some doubt; see the notes after the results.", "values": {"host_band_gap_eV": 2.01, "stable_charges": [0, -1], "further_charges_may_be_stable": true, "transition_levels": [{"charges": "0/-1", "above_valence_band_eV": 0.36, "below_conduction_band_eV": 1.65}]}, "structure": {"cell": {"a": 18.642, "b": 6.435, "c": 12.372}, "sites": [["Sr", "8f", 0, 0.1688, 0.1529], ["Sr", "16g", 0.1772, 0.1848, 0.8684], ["Al", "8d", 0.4159, 0, 0], ["P", "8f", 0, 0.2075, 0.4003], ["P", "16g", 0.1576, 0.2004, 0.6189]], "relaxed_in": "r²SCAN+rVV10", "starting_structure": "a calculated one from the Alexandria database"}, "ground_state": {"method": "r²SCAN+rVV10", "program": "our DFT code", "energy_above_hull_meV_per_atom": 0, "magnetic_order": "none"}, "notes_on_the_results": {"notes": ["As the Fermi level rises through the gap, the defect's charge goes from 0 to −1. (0/−1) lies 0.36 eV above the valence-band top and 1.65 eV below the conduction-band bottom. No positive state was found to be stable in the gap (but no starting structure put a second hole into the first one's distortion).", "Counting from the valence-band top, the study from r²SCAN+rVV10's energies, in HSE06's gap of 1.8 eV, has (0/−1) at 0.39 eV. That puts (0/−1) 1.41 eV below HSE06's conduction-band bottom. That study's energy at a charge of 0 isn't plain r²SCAN's, whose self-interaction tends to spread a carrier. The trapped hole's energy is taken from its orbital, as calculated in the same structure without that carrier.", "At a charge of −1, it has 6 P at 2.93 to 3.68 Å and 2 Al at 3.15 to 3.17 Å, where Sr had 6 P at 3.04 to 3.53 Å and 2 Al at 3.25 Å. At a charge of 0, with one unpaired electron and 45% of the atoms' spin on one P, it has 5 P at 2.78 to 3.22 Å and 2 Al at 3.09 to 3.21 Å, where Sr had 6 P at 3.04 to 3.53 Å and 2 Al at 3.25 Å (of which 1 P is now 3.74 Å away), and lies 0.3 Å off the site.", "With self-interaction taken out, the study in r²SCAN traps a hole 0.39 eV from the valence-band top, at a charge of 0. Methods can differ by half an eV or more on such a carrier, even on one structure.", "These further numbers aren't settled. Another state at a charge of 0 isn't counted, since a carrier has a wide orbital, which in so small a cell gains too much by exchange with itself. If it is counted, then by DD-RSH-CAM's own states, at +1, 0 and −1, (0/−1) lies 0.46 eV above the valence-band top. The energy of so spread a hole depends on the cell. At its one k-point, the perfect crystal's highest filled level lies 0.19 eV below the valence-band top, and the hole gains up to 0.22 eV by exchange with itself.", "The remaining notes are on the crystal's structure and ground state.", "Learned potentials relaxed some other structures of this formula and put them higher, and DFT didn't calculate them, so one may still be lower."]}, "run_times": {"this_property": ["Our DFT code, r²SCAN DFPT permittivity and Born charges with their ground state (28 atoms, 45 k-points, further k-points of its own for the field's response): 1.9 min on 16 vCPUs (AMD EPYC).", "Our DFT code, RPA@r²SCAN dielectric matrix at one q-point with its ground state (28 atoms, 3 k-points, 3,096 empty bands, 100 eV screening cutoff): 4.3 min on 16 vCPUs (AMD EPYC).", "Our DFT code, DD-RSH-CAM single point (28 atoms, 12 k-points): 1.7 min on 32 vCPUs (AMD EPYC).", "Our DFT code, r²SCAN single point (28 atoms, 12 k-points): 15 s on 4 vCPUs (AMD EPYC).", "Our DFT code, r²SCAN single point (28 atoms, 48 k-points): 19 s on 16 vCPUs (AMD EPYC).", "Our DFT code, r²SCAN single point with band energies (28 atoms, 12 k-points, bands at 31 k-points): 17 s on 16 vCPUs (AMD EPYC).", "Our DFT code, r²SCAN single point with band energies (28 atoms, 12 k-points, bands at 4 k-points): 19 s on 4 vCPUs (AMD EPYC).", "Our DFT code, HSE06 single point (28 atoms, 12 k-points): 90 s on 32 vCPUs (AMD EPYC).", "Our DFT code, r²SCAN single point with band energies (28 atoms, 45 k-points, bands at 4 k-points): 10 s on 16 vCPUs (AMD EPYC).", "Our DFT code, r²SCAN DFPT Γ-point phonons, permittivity and Born charges with their ground state (28 atoms, 45 k-points, further k-points of its own for the field's response): 3.6 min on 16 vCPUs (AMD EPYC).", "pydefect, finite-size charge corrections, 27 runs: 2 to 5 s each on 4 vCPUs, summing to 77 s.", "Its runs, timed or not, include those on the perfect crystal, and the semilocal search for the defect's structures."]}}